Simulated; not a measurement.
{"film": "amorphous In₂O₃", "defect": "one added H", "method": "Plane-wave PAW DFT in VASP 6.6.1, with the potentials In_d, Ga_d_GW, Zn, O and H, at 450 eV, in a periodic amorphous cell of about 72 metal atoms, made self-consistent at the one k-point (¼, ¼, ¼). Each run begins with a rough one in PBEsol, which in a charged cell gives a BRMIX warning, as it starts from neutral atoms. Every run is a single point at a structure that r²SCAN relaxed in our DFT code, in a cell that a learned potential had quenched. A defect's structure is a minimum from a search about one site. It needn't be the lowest there, nor its charge the stable one. The cell has one defect for about 100 O, and a uniform background cancels any charge. Its O are matched to the perfect film's by the least movement, which also names any vacant site, and a distance from the defect is from the nearest of that site and its H. r²SCAN and LAK are meta-GGAs, and HSE06 is a screened hybrid. A quadrupole coupling, as NMR sees it, is C_Q = eQV_zz/h, where V_zz is the largest principal value in size of the electric field gradient at the nucleus, with the atoms at rest and no spin. η is that tensor's asymmetry, from 0 to 1, and near 1 the sign of C_Q means little. Q is 2.85783 for ²H, −25.58 for ¹⁷O, 772 for ¹¹⁵In, 107 for ⁷¹Ga and 122 for ⁶⁷Zn, in mb (Pyykkö, Mol. Phys. 116, 1328, 2018), the last good to 8%. The cores are frozen, so their polarisation is left out. The atoms described are any H, any hydroxyl's O, the nearest metal to any H on metal and, where electrons are trapped, the nearby metal or pair of metals whose spheres gain most s electrons in r²SCAN. Beside an H, those must also match the metals that hold the electrons in our DFT code. If that leaves no O or no metal, the most changed one is added, which is that within 4 Å whose 1s level the defect moves most, up or down. In, Ga and Zn count as bonded to O within 2.65, 2.35 and 2.5 Å, and to H within 2.45, 2.2 and 2.25, and H to O within 1.3.", "film's_making": "The film is modelled by 7 cubic, periodic and stoichiometric cells of 180 atoms, with no surface and no hydrogen of their own. A learned potential cooled each from a melt, at 30 K/ps from 1,900 to 700 K, at no pressure. Most compositions were cooled more slowly, but those like this one then tend to crystallise. 5 more of this film's cells were dropped for beginning to crystallise. r²SCAN relaxed the cells to zero pressure, though a cube keeps a shear stress of about 1 GPa, and aged them: it put a vacancy (neutral, and +2) or a proton at each O, or a hydride beside each metal atom, relaxed, undid that and relaxed again, and kept any form that was over 0.04 eV lower with no O–O or metal–metal bond. A wider search can still find lower ones. A sputtered or ALD film isn't made so, and its structure may differ.", "known_errors": "Against PySCF's r²SCAN with all electrons in 11 small molecules, the gradients at In, Ga and Zn were on average 10 to 12% too small with the usual potentials, and 2 to 4% with semicore ones, which free the next s and p shells. With either they were about 4% too small at O, and 3% too large at H. In four cells of amorphous InGaZnO₄, semicore potentials raised In's by 10%, Ga's by 9% and Zn's by 4%. No value here is corrected for that. In five defects' cells with the usual potentials, a cutoff of 600 eV or four k-points moved an element's in r²SCAN by under 1% on average. No larger cell was tried, and no second code has repeated a film.", "lab_check": "Against seven measured couplings of Zn, Ga and O in crystalline oxides and hydroxides, r²SCAN's median miss was 20%, which misses our bar of 15%, LAK's 20% and HSE06's 18%. r²SCAN's were 20 to 26% too small at three Ga, 43% at the one Zn, and up to 17% too large at three O. With semicore potentials, which we tried afterwards, its median miss was 18%. We found none at In or H, or in a film.", "series": "Quadrupole couplings: added H atoms in amorphous In₂O₃", "cell": {"name": "cell 5, site 125", "atoms_with_no_defect": "In72 O108", "side_Å": 13.43, "film's_density_g/cm³": 6.77}, "charge": "+1", "hydrogen_is": "a hydroxyl", "atoms_within_4_Å_of_the_defect_or_described_below,_by_their_numbers_in_this_cell,_xyz_in_Å": "H 180: 0.00 0.00 0.00; O 105: -0.43 -0.56 -0.73; O 158: 0.62 0.90 1.19; In 0: -1.69 1.18 -1.48; In 19: -0.39 -2.45 0.77; In 27: 0.98 -0.86 -2.32; O 159: 1.70 -1.88 0.81; O 130: -2.25 1.55 0.53; In 59: 2.66 0.25 0.93; O 147: 2.56 0.29 -1.21; In 10: -0.44 2.68 0.89; O 125: 0.06 2.50 -1.41; O 166: -0.89 -1.47 2.55; In 62: 0.24 0.22 3.13; In 61: 2.13 2.28 -2.01; O 76: -2.48 -2.81 0.16; O 80: -0.04 -3.72 -0.84; O 77: 1.45 0.75 -3.51; O 136: -0.58 -2.18 -3.19; O 167: 2.43 -0.40 3.06", "nuclei": [{"nucleus": "²H of atom 180", "is": "a hydroxyl's H", "neighbours_(and_how_many_O_each_metal_has)": "nearest O at 1.015 and 1.61 Å; its O has In at 2.14 Å (5 O), In at 2.27 Å (6 O), In at 2.42 Å (6 O)", "C_Q_MHz": {"r²SCAN": 0.16, "LAK": 0.156, "HSE06": 0.16}, "η": {"r²SCAN": 0.07, "LAK": 0.08, "HSE06": 0.07}}, {"nucleus": "¹⁷O of atom 105", "is": "a hydroxyl's O", "neighbours_(and_how_many_O_each_metal_has)": "In at 2.14 Å (5 O), In at 2.27 Å (6 O), In at 2.42 Å (6 O); H at 1.015 Å", "from_the_defect_Å": 1.02, "in_the_perfect_film": "In at 2.08 Å (5 O), In at 2.17 Å (6 O), In at 2.20 Å (6 O), In at 2.58 Å (6 O)", "moved_from_there_Å": 0.45, "in_the_perfect_film_in_r²SCAN": {"C_Q_MHz": 4.55, "η": 0.4}, "C_Q_MHz": {"r²SCAN": -3.53, "LAK": -3.81, "HSE06": -3.52}, "η": {"r²SCAN": 0.33, "LAK": 0.27, "HSE06": 0.35}}, {"nucleus": "¹¹⁵In of atom 19", "is": "the most changed metal within 4 Å", "neighbours": "O at 2.08, 2.09, 2.17, 2.20, 2.25 and 2.42 Å; nearest metal In at 3.07 Å", "from_the_defect_Å": 2.6, "in_the_perfect_film": "O at 2.09, 2.12, 2.17, 2.20, 2.24 and 2.39 Å; nearest metal In at 2.96 Å", "moved_from_there_Å": 0.19, "in_the_perfect_film_in_r²SCAN": {"C_Q_MHz": -193, "η": 0.83}, "C_Q_MHz": {"r²SCAN": 268, "LAK": 268, "HSE06": 282}, "η": {"r²SCAN": 0.82, "LAK": 0.82, "HSE06": 0.81}}], "other_atoms_within_4_Å": {"columns": "the atom (and its neighbours), its distance from the defect in Å, C_Q in MHz in the perfect film in r²SCAN, the same here in r²SCAN, LAK and HSE06, and η here in r²SCAN", "rows": ["O 158 (In3) 1.61 5.34 3.35 3.09 3.59 0.48", "In 0 (6 O) 2.54 74 154 154 165 0.41", "In 27 (5 O) 2.66 257 -183 -182 -193 0.91", "O 159 (In4) 2.66 2.09 2.26 2.12 2.37 0.70", "O 130 (In3) 2.78 4.78 4.75 -4.35 5.12 0.97", "In 59 (6 O) 2.83 138 138 136 144 0.51", "O 147 (In4) 2.85 -0.53 -0.51 -0.57 -0.45 0.13", "In 10 (6 O) 2.85 -262 -224 -223 -235 0.15", "O 125 (In4) 2.87 -3.21 -2.93 -2.87 -3.02 0.80", "O 166 (In4) 3.08 1.67 1.51 1.37 1.59 0.61", "In 62 (6 O) 3.15 271 265 263 277 0.60", "In 61 (5 O) 3.72 209 220 219 232 0.89", "O 76 (In4) 3.75 3.08 3.35 3.00 3.57 0.43", "O 80 (In3) 3.81 4.37 4.31 4.09 4.49 0.67", "O 77 (In4) 3.88 2.62 2.60 2.34 2.78 0.62", "O 136 (In4) 3.91 1.50 -1.52 -1.53 -1.49 0.90", "O 167 (In4) 3.93 -3.07 -2.88 -2.72 -3.03 0.78"]}, "run_times": ["r²SCAN ground state, with core levels and field gradients, in VASP, 2 runs (180 to 181 atoms): 659 to 911 s each on 16 vCPUs (AMD EPYC).", "LAK ground state, with core levels and field gradients, in VASP (181 atoms): 1,057 s on 16 vCPUs (AMD EPYC).", "HSE06 ground state, with core levels and field gradients, in VASP (181 atoms): 2,721 s on 16 vCPUs (AMD EPYC)."]}